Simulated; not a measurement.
{"formula": "ReTeS", "space_group": "F-43m", "property": "dielectric response", "method": {"name": "r²SCAN perturbation theory, at 0 K", "program": "dft", "known_error": "In our tests against measurements, in r²SCAN, electronic permittivities over 5, in transition metals' compounds, were typically 16% too high (12 crystals), and static ones under 20 in those compounds were 13% off (10, mostly measured at room temperature)."}, "notes": ["The indices and the reflectance, at normal incidence, hold well below the gap and above the vibrations, and the polarisability is by Clausius and Mossotti's relation.", "Tensors have x along a and y in the plane of a and b, and a Born tensor is that of the atom at its site's listed position, with a row for each direction of the field.", "The listed frequencies are harmonic, at Γ and transverse, with each degenerate set given once. Stability away from Γ wasn't calculated.", "The static permittivity is for a cell that keeps its shape, so it leaves out any part from a piezoelectric strain.", "The remaining notes are on the crystal's structure and ground state.", "With spin–orbit coupling a gap in r²SCAN is usually too narrow, so it needn't be nearer the real one than the gap without."], "caution": "Some of these results are doubtful; see the notes after them.", "values": {"static_permittivity": 16.0, "electronic_permittivity": 15.3, "ionic_permittivity": 0.68, "refractive_index": 3.91, "principal_refractive_indices": [3.912, 3.912, 3.912], "birefringence": 0.0, "reflectance_below_the_gap": 0.351, "electronic_polarisability_Å3_per_formula_unit": 12.8, "static_permittivity_tensor": [[16.0, 0, 0], [0, 16.0, 0], [0, 0, 16.0]], "electronic_permittivity_tensor": [[15.3, 0, 0], [0, 15.3, 0], [0, 0, 15.3]], "born_charges_e": [{"site": "Re", "mean": -1.68, "tensor": [[-1.68, 0.45, 0.45], [0.45, -1.68, 0.45], [0.45, 0.45, -1.68]]}, {"site": "Te", "mean": 0.76, "tensor": [[0.76, 0.52, 0.52], [0.52, 0.76, 0.52], [0.52, 0.52, 0.76]]}, {"site": "S", "mean": 0.92, "tensor": [[0.92, 0.01, 0.01], [0.01, 0.92, 0.01], [0.01, 0.01, 0.92]]}], "infrared_active_frequencies_cm-1": [126, 160, 193, 317, 448], "permittivity_that_each_adds": [0.31, 0.11, 0.01, 0.18, 0.07], "other_optical_frequencies_cm-1": [92, 144, 147, 166, 179, 230, 321, 328, 449], "highest_polar_longitudinal_frequency_cm-1": 449}, "structure": {"cell": {"a": 10.136}, "sites": [["Re", "16e", 0.0973, 0.0973, 0.0973], ["Te", "16e", 0.3723, 0.3723, 0.3723], ["S", "16e", 0.8716, 0.8716, 0.8716]], "relaxed_in": "r²SCAN", "starting_structure": "a measured one from the Crystallography Open Database"}, "ground_state": {"method": "r²SCAN", "program": "dft", "energy_above_hull_meV_per_atom": 0, "magnetic_order": "none"}, "notes_on_the_results": {"notes": ["The k-mesh may be coarse for the vibrations. It wasn't refined further, since a small error in their forces would change the static permittivity by under 4%.", "The least direct gap is only 0.78 eV in r²SCAN, whose gaps are usually too narrow, so the electronic permittivity and the figures that grow with it may be too large. In our tests r²SCAN's ε∞ was 7% above measurement in GaAs, but 29% in Cu₂O, whose band edge has d states.", "Of the 0.68 that the ions add to the mean permittivity, 0.31 comes from the vibration at 126 cm⁻¹ (kinetic energy 87% Te and 11% Re), 0.18 from that at 317 cm⁻¹ (92% S) and 0.11 from that at 160 cm⁻¹ (63% Te and 31% Re). The polar vibrations' mean frequency, weighted by what each adds and taken over inverse squares, is 160 cm⁻¹.", "The lowest optical vibration's kinetic energy is 52% Re, 34% Te and 14% S, and the highest one's 99% S.", "Spin–orbit coupling more than halves the gap in r²SCAN, so these values, which leave it out, may be far off.", "With so narrow a gap the electronic permittivity can be far off.", "The remaining notes are on the crystal's structure and ground state.", "In r²SCAN, a gap as narrow as this crystal's is often half the real one, or less."]}, "run_times": {"this_property": ["r²SCAN DFPT Γ-point phonons, permittivity and Born charges with their ground state (12 atoms, 6×6×6 k-mesh, further k-points of its own for the field's response): 97 s on 16 vCPUs (Intel Xeon)."]}}